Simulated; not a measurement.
{"formula": "Rb2UIBr5", "space_group": "Cm", "property": "Bader charges", "method": {"name": "r²SCAN+U (U = 1 eV on uranium), with Bader's analysis of the density", "program": "our DFT code", "known_error": "In our tests on over 100 crystals, our DFT code's and VASP's mean charges of an element differed by 0.01 e in the median, and by about 0.3 e at most, in perchlorates, where our DFT code's match a calculation with all the electrons."}, "notes": ["A Bader charge is not an oxidation state: in a salt it's usually smaller, and in an alloy it also counts how the atoms share the space.", "Our own script averages the atoms' charges, and gives any maximum of the density on a bond between two like atoms of a non-metal or metalloid to those atoms.", "The values leave out spin–orbit coupling.", "The remaining notes are on the crystal's structure and ground state.", "The ground state's moments on uranium are the spins alone, without the orbital moments that spin–orbit coupling brings. The real moments on uranium, and their order, may be quite different, or they may vanish.", "An order of f orbitals can distort a crystal far more here than it really does.", "In our tests on UO₂, CeO₂ and CeF₃, the gap in r²SCAN+U was about 1 to 3 eV too narrow (against the measured gaps in Chen and Kaltsoyannis, J. Phys. Chem. C 126, 11426, 2022; Lukens et al., Chemical Science, 2023; and Itoh et al., Journal of Luminescence, 2009).", "With spin–orbit coupling a gap in r²SCAN+U is usually too narrow, so it needn't be nearer the real one than the gap without.", "r²SCAN+U can choose the wrong magnetic order, or give one to a crystal that really has none."], "caution": "The crystal's structure or ground state is in some doubt; see the notes after the results.", "structure": {"cell": {"a": 13.94, "b": 7.809, "c": 8.02, "beta": 124.63}, "sites": [["Rb", "2a", 0, 0, 0], ["Rb", "2a", 0.4888, 0, 0.4414], ["U", "2a", 0.2412, 0, 0.7288], ["I", "2a", 0.5015, 0, 0.913], ["Br", "2a", 0.0028, 0, 0.5619], ["Br", "4b", 0.2058, 0.2482, 0.4499], ["Br", "4b", 0.2839, 0.2492, 0.0119]], "relaxed_in": "r²SCAN+U (U = 1 eV on uranium)", "starting_structure": "a calculated one from the Alexandria database"}, "values": {"mean_charges_e": {"Rb": 0.88, "U": 2.21, "I": -0.63, "Br": -0.67}, "mean_basin_volumes_Å3": {"Rb": 31.8, "U": 20.3, "I": 53.1, "Br": 43.7}}, "ground_state": {"method": "r²SCAN+U", "program": "our DFT code", "energy_above_hull_meV_per_atom": 8, "magnetic_order": "ferromagnetic", "kind_of_order_is_decided_in_this_method": false}, "notes_on_the_results": {"notes": ["The remaining notes are on the crystal's structure and ground state.", "The crystal's relaxation moved far from the starting structure.", "The crystal's relaxation began in space group I4mm with 9 atoms in the primitive cell, and didn't keep that symmetry.", "The magnetic order is undecided, since the lowest states are too close to rank with confidence. The spins lie 7.8 Å or more apart and hardly couple, so they would be paramagnetic at all but the lowest temperatures.", "The gap depends on the order: in r²SCAN+U and on the same k-points, another state, with opposed spins and no net moment, has a gap that is 0.09 eV wider."]}, "run_times": {"this_property": ["Our DFT code, r²SCAN+U single point with Bader charges (9 atoms, 128 k-points, spin-polarised): 59 s on 16 vCPUs (Intel Xeon)."]}}